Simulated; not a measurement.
{"formula": "PtTe", "space_group": "R-3m", "property": "optical response and colour of a metal", "method": {"name": "r²SCAN+rVV10", "program": "dft", "known_error": "In our tests on 21 metals, its reflectance near 633 nm missed the measured one by 4 percentage points in the median, but by 19 to 28 in copper, TiN and AuAl₂, and in an earlier test by 38 in VN."}, "notes": ["The spectrum is that of independent particles, without local fields or spin–orbit coupling. The free electrons' damping isn't calculated, but taken as 0.1 eV. The transitions between bands are smeared by 0.1 eV, and their lifetimes, which would smooth peaks and dips, are left out.", "A reflectance is a flat surface's at normal incidence, and the colour is that of its mirror reflection in daylight. They and ε are means over polarisations. The film is free-standing and has that mean ε, and the sunlight is AM1.5G. The sphere is far smaller than the wavelength, and a value for a range is a mean over photon energy. The dip is the lowest clear local minimum from 390 to 750 nm, and its place is only rough.", "Local fields would change ε most for light polarised perpendicular to its layers.", "The lowest plasmon is taken as the first energy at which ε₁ rises through zero with an ε₂ under 2, or under 5 if that zero is sharp. The strongest peak of energy loss can lie far higher. Over 8 eV ε₁ often grazes zero, so the plasmon can be many eV wide, and another zero could have counted. Its energy hasn't been tested against measurement."], "caution": "The crystal's structure or ground state is in some doubt; see the notes after the results.", "values": {"unscreened_plasma_energy_of_free_electrons_eV": 6.24, "least_unscreened_plasma_energy_over_polarisations_eV": 5.08, "polarisation_of_plasmon_and_onset": "across c", "lowest_plasmon_eV": 15.12, "interband_onset_eV": null, "reflectance_percent": {"450 nm": 55, "550 nm": 64, "633 nm": 60, "650 nm": 59}, "permittivity_at_633_nm": {"ε1": -4.0, "ε2": 25}, "dip_in_reflectance": {"wavelength_nm": 700, "reflectance_percent": 56}, "interband_ε2": {"0.5 eV": 29, "0.75 eV": 21, "1 eV": 21, "1.25 eV": 23, "1.5 eV": 21, "2 eV": 25, "3 eV": 9.5, "5 eV": 7.1}, "plasmonic_quality_−ε1/ε2_at_633_nm": 0.16, "colour_CIELAB": {"L*": 83, "a*": -2, "b*": 6, "C*": 7}, "sunlight_absorbed_by_an_opaque_piece_percent": 37, "daylight_through_a_10_nm_film_percent": 23, "width_of_hyperbolic_range_eV": 0.0, "absorption_of_a_small_sphere_in_water_um2_per_um3": {"400 to 700 nm": 18, "700 to 1350 nm": 5.7}, "mean_interband_ε2_from_800_to_2500_nm": 23}, "structure": {"cell": {"a": 3.964, "c": 20.212}, "sites": [["Pt", "6c", 0, 0, 0.1301], ["Te", "6c", 0, 0, 0.4024]], "relaxed_in": "r²SCAN+rVV10", "starting_structure": "a measured one from the Crystallography Open Database"}, "ground_state": {"method": "r²SCAN+rVV10", "program": "dft", "energy_above_hull_meV_per_atom": 0, "magnetic_order": "none"}, "notes_on_the_results": {"notes": ["The free electrons' plasma energy is 6.24 eV (6.7 across c and 5.1 along c). The plasmon is given for light polarised across c, where the crystal conducts best. That polarisation's ε₁ first rises through zero at 4.81 eV, but with an ε₂ of 6.3 that is too damped to count as a plasmon. The lowest zero that is sharp, or has little loss, is the plasmon at 15.12 eV.", "Up to 8 eV, the mean ε₂ of the transitions between bands has local peaks of 24 at 1.3 eV and 25 at 2.0 eV. For light polarised across c, the ε₂ of the transitions between bands is already over 1 at 0.3 eV, the lowest energy that is looked at, so no onset is given. A clear window, in which it stays under 1 just above the plasmon, is looked for only where the plasmon lies under 5 eV.", "At 633 nm, by axis, ε is −6.1 + 26i across c and 0.25 + 24i along c. Depending on the polarisation, it reflects 62% across c and 56% along c, a contrast of 6 points.", "The absorption of a small sphere of it in water has no strong, clear peak between 0.5 and 5 eV, but rises to 61 μm² per μm³ by 5 eV. The sphere's plasmon needs ε₁ near −3.5 and a small ε₂.", "From 3.20 eV to 4.14 eV, ε₁ is negative for one polarisation and positive for another, and that is the widest of several such stretches. But to count as hyperbolic it has to be larger in size than ε₂ in both, and no such range is 0.05 eV wide. Within that stretch it comes nearest at 3.58 eV, where ε is −1.3 + 8.0i across c and 1.4 + 8.5i along c.", "The remaining notes are on the crystal's structure and ground state.", "Learned potentials relaxed some other structures of this formula and put them higher, and DFT didn't calculate them, so one may still be lower."]}, "run_times": {"this_property": ["r²SCAN+rVV10 single point with independent-particle optics (4 atoms, 864 k-points, 37 empty bands): 6.1 min on 4 vCPUs (AMD EPYC)."]}}